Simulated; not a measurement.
{"material": "amorphous SiO₂/largely crystalline HfO₂ with an oxide layer of 75% Sc and 25% In", "family": "dipole layers between amorphous silica and largely crystalline hafnia", "design": {"dopant": "Sc", "codopant": "In", "share": 25}, "added_cations_1e14_per_cm2": {"In": 1.81, "Sc": 5.44}, "method": "Learned potentials made this structure. NEP89 quenched the two films, and PET-MAD relaxed them, and then, with every mass set to 25 u, melted the middle of the stack at 5000 K, held it at 3200 K for 4.5 ps, cooled it to 1400 K in 9 ps and then to 100 K, and relaxed it. r²SCAN at 500 eV (PAW, Γ point, dipole correction) then relaxed it for up to 12 steps, towards 0.12 eV/Å. Atoms tagged 0 stayed where the potentials put them, and those tagged 2 moved as one body. The undoped stacks' and crystalline oxides' values were calculated beforehand in the DFT code, with the same PAW files. A threshold shift is the vacuum step of a blank, which is the same stack with a layer of HfO₂, less this stack's.", "check_against_measurements": "This method missed its check: for six elements, differences between mean shifts were 0.32 V off, where 0.25 was allowed and predicting no change gives 0.44. That supports a large change's direction, and not its size. The other quantities are unchecked. No measured shift was compared for In. Measured with Sc alone, in other stacks: −0.05 V for a whole film of its oxide, with fixed charge taken out (Adachi et al., ECS Transactions 11(4), 157, 2007).", "limits": "There is no silicon channel, gate metal or fixed charge, and the layer was put at the interface by hand. The potentials have no explicit long-range electrostatics. PET-MAD's energies favour large dipoles more than r²SCAN's do, so it probably exaggerates differences between layers. The slab's free faces can set its gap. The melt's height is fixed by an assumed volume for each oxide, which the added thickness mostly repeats.", "note": "This is one small glass. Its step scatters from glass to glass by 0.6 to 1.2 V, depending on the layer, so only the mean of many is a prediction. A state's shares are as the DFT code divides it among the atoms, and another division would give other shares.", "zero_of_the_shifts": "The blank only adds HfO₂ to HfO₂, which should shift nothing, yet its vacuum step lies 0.26 ± 0.05 V from that of the stack with no layer, for an unknown cause. So the zero of these shifts is unsure by about that much, and those from the blank were mostly more negative than the measured ones. This layer's mean shift is negative from the blank and positive from the stack with no layer, so the calculation doesn't show which way it moves a threshold.", "threshold_shift_of_all_cells_V": {"mean": -0.006, "standard_error": 0.071, "cells": 124, "mean_from_the_stack_with_no_layer": 0.261}, "r2SCAN": {"vacuum_step_hafnia_less_silica_eV": -1.569, "slab_gap_eV": 2.714, "highest_filled_state_shares": {"O": 0.95, "Si": 0.0, "Hf": 0.04, "Sc": 0.01, "In": 0.01}, "lowest_empty_state_shares": {"O": 0.5, "Si": 0.0, "Hf": 0.1, "Sc": 0.0, "In": 0.4}, "threshold_shift_V": 0.772, "largest_force_left_eV_per_angstrom": 0.088, "dopants": {"In": {"effective_coordination_number": 4.8, "oxygen_bond_angstrom": 2.17, "share_of_its_oxygens_on_Si": 0.0, "share_of_its_oxygens_on_Hf": 1.0}, "Sc": {"effective_coordination_number": 5.03, "oxygen_bond_angstrom": 2.086, "share_of_its_oxygens_on_Si": 0.39, "share_of_its_oxygens_on_Hf": 0.7}}, "Si_O_Si_bridges": 42, "oxygens_on_one_Si": 12, "O_O_bonds": 0}, "structure_from_the_learned_potentials": {"cell_angstrom": [10.5, 10.5, 29.0], "elements": "O Si O O Si O O O Si O O O Si Si O O Si O O Si Si Si O O O O O O O Si Si O O Si O Si Si O Si O O O O O O O Si O O Si O Si O Si O Si O O O Si O O O Si O O Si Si O O O O O O Hf O O Hf O Hf O Hf O O Hf O O O O O O Hf O O Hf Hf O O Hf O Hf O O O O O O Hf Hf Hf O Hf O Hf Hf O Hf O O O O Hf O O O Hf Hf O O Hf O O O Hf O O Hf O O O Hf O O O O O O O O Sc In O Sc O O Sc O Sc O Sc O O Sc In", "tags": "11101001111001111000000001101101110011010000100011111010011010010000101122212222121121212211212111112211211111222112112211221221122212111222122111111111111111111111", "positions_angstrom": [[9.348, 6.399, 10.864], [0.981, 8.622, 10.961], [5.996, 6.16, 9.181], [5.727, 4.44, 7.405], [5.239, 8.29, 14.271], [9.86, 3.636, 6.005], [4.069, 10.345, 7.744], [7.386, 7.927, 10.599], [2.064, 0.925, 11.019], [6.913, 3.751, 9.727], [5.682, 8.195, 12.687], [3.89, 1.062, 5.401], [5.192, 7.603, 6.189], [6.785, 0.113, 9.543], [1.146, 5.401, 10.496], [3.256, 5.758, 9.156], [1.75, 6.3, 9.303], [2.062, 2.992, 5.754], [9.553, 6.292, 6.163], [6.739, 4.906, 8.563], [4.602, 10.347, 6.199], [10.162, 10.208, 6.631], [0.714, 2.523, 7.942], [4.682, 3.587, 5.317], [3.867, 2.398, 7.66], [1.792, 7.121, 14.985], [8.118, 2.899, 11.92], [0.279, 1.008, 5.834], [9.247, 2.721, 9.36], [8.909, 7.755, 10.087], [3.622, 2.554, 6.04], [1.734, 7.883, 9.748], [4.923, 6.798, 14.798], [5.89, 8.363, 11.11], [6.201, 0.14, 6.366], [4.479, 6.776, 9.033], [0.777, 6.869, 16.239], [0.684, 1.305, 10.293], [4.22, 1.172, 8.686], [3.282, 1.01, 9.95], [7.399, 4.626, 5.429], [4.439, 8.884, 5.491], [8.222, 4.952, 7.876], [5.248, 6.187, 5.395], [5.81, 1.251, 8.925], [1.017, 6.368, 7.871], [5.783, 4.693, 5.812], [9.318, 7.638, 8.499], [9.232, 7.521, 14.087], [0.194, 5.976, 11.679], [5.853, 9.904, 10.644], [7.038, 2.748, 13.141], [1.799, 9.87, 11.541], [8.778, 4.847, 6.33], [7.841, 1.013, 10.314], [7.301, 9.563, 6.869], [8.658, 9.953, 6.09], [2.472, 1.838, 12.234], [0.89, 7.484, 12.179], [10.303, 7.266, 7.255], [1.014, 10.342, 14.872], [10.142, 0.188, 8.185], [4.367, 7.405, 7.56], [7.961, 2.654, 10.334], [7.586, 9.566, 8.472], [0.325, 8.695, 6.601], [10.347, 1.604, 8.953], [0.586, 2.57, 6.326], [10.396, 5.072, 12.922], [6.732, 8.081, 6.466], [9.913, 8.946, 10.644], [4.591, 7.746, 10.327], [8.832, 9.447, 21.668], [5.333, 6.724, 21.868], [1.834, 8.198, 23.253], [6.982, 0.173, 20.131], [3.575, 1.802, 23.677], [0.08, 0.362, 22.147], [5.326, 4.195, 21.671], [0.08, 5.611, 22.154], [0.023, 6.07, 20.079], [5.335, 8.198, 23.258], [5.371, 4.648, 17.541], [3.149, 1.89, 14.98], [7.081, 0.36, 22.154], [1.488, 6.596, 17.654], [7.079, 1.8, 23.682], [6.76, 2.658, 19.214], [0.083, 9.493, 23.62], [1.831, 6.724, 21.866], [7.095, 7.907, 19.909], [8.295, 9.444, 19.164], [1.83, 1.474, 21.861], [9.169, 0.697, 18.272], [8.827, 2.947, 23.258], [2.181, 2.255, 19.546], [6.834, 10.035, 17.708], [1.51, 4.16, 19.007], [6.47, 4.492, 15.844], [7.646, 6.076, 15.755], [1.827, 2.946, 23.255], [7.086, 9.494, 23.631], [4.826, 0.96, 16.753], [7.198, 2.621, 16.512], [3.583, 7.054, 23.677], [8.515, 7.605, 17.895], [2.436, 4.429, 16.215], [8.396, 2.544, 18.074], [10.462, 0.365, 16.565], [1.94, 6.141, 19.487], [0.08, 1.799, 23.678], [3.581, 5.611, 22.152], [8.832, 6.724, 21.866], [3.725, 2.92, 13.319], [5.434, 4.188, 19.465], [8.83, 1.477, 21.865], [0.752, 3.928, 17.122], [4.746, 3.935, 15.037], [3.585, 9.496, 23.629], [0.084, 7.052, 23.682], [3.799, 5.506, 20.031], [1.643, 9.588, 19.352], [5.338, 9.445, 21.672], [5.331, 1.473, 21.868], [7.006, 5.373, 20.0], [8.834, 8.198, 23.255], [7.08, 5.609, 22.156], [10.33, 8.873, 19.401], [3.46, 0.409, 19.924], [3.58, 0.36, 22.151], [7.071, 4.242, 23.632], [1.837, 9.445, 21.668], [4.026, 9.332, 14.544], [5.327, 2.948, 23.257], [2.998, 4.693, 13.135], [0.773, 0.856, 19.839], [6.76, 0.41, 15.795], [8.822, 4.197, 21.674], [7.085, 7.05, 23.683], [1.828, 4.195, 21.672], [8.675, 6.188, 19.24], [0.073, 4.242, 23.628], [3.576, 4.245, 23.629], [1.945, 2.165, 17.551], [4.097, 2.709, 18.976], [5.542, 2.87, 12.536], [9.203, 4.411, 18.249], [10.426, 8.244, 16.193], [8.722, 10.217, 15.802], [0.496, 8.521, 14.134], [5.103, 7.991, 20.02], [1.746, 10.033, 17.404], [2.99, 0.05, 15.656], [10.416, 5.495, 15.93], [3.099, 8.001, 19.515], [3.31, 5.63, 14.753], [6.521, 8.964, 15.082], [9.053, 5.521, 14.285], [7.025, 1.41, 14.072], [8.291, 8.05, 15.872], [10.064, 2.393, 16.537], [7.499, 4.045, 14.075], [3.78, 2.916, 16.661], [5.431, 0.87, 18.864]]}, "structure_after_r2SCAN": {"cell_angstrom": [10.5, 10.5, 29.0], "elements": "O Si O O Si O O O Si O O O Si Si O O Si O O Si Si Si O O O O O O O Si Si O O Si O Si Si O Si O O O O O O O Si O O Si O Si O Si O Si O O O Si O O O Si O O Si Si O O O O O O Hf O O Hf O Hf O Hf O O Hf O O O O O O Hf O O Hf Hf O O Hf O Hf O O O O O O Hf Hf Hf O Hf O Hf Hf O Hf O O O O Hf O O O Hf Hf O O Hf O O O Hf O O Hf O O O Hf O O O O O O O O Sc In O Sc O O Sc O Sc O Sc O O Sc In", "tags": "11101001111001111000000001101101110011010000100011111010011010010000101122212222121121212211212111112211211111222112112211221221122212111222122111111111111111111111", "positions_angstrom": [[9.347, 6.438, 10.89], [0.98, 8.658, 10.951], [5.996, 6.162, 9.174], [5.727, 4.44, 7.405], [5.293, 8.387, 14.276], [9.86, 3.636, 6.005], [4.069, 10.345, 7.744], [7.386, 7.944, 10.592], [2.067, 0.962, 11.026], [6.903, 3.75, 9.723], [5.707, 8.235, 12.69], [3.89, 1.062, 5.401], [5.192, 7.603, 6.189], [6.784, 0.119, 9.542], [1.136, 5.438, 10.5], [3.252, 5.767, 9.166], [1.749, 6.325, 9.303], [2.062, 2.992, 5.754], [9.553, 6.292, 6.163], [6.739, 4.906, 8.563], [4.602, 10.347, 6.199], [10.162, 10.208, 6.631], [0.714, 2.523, 7.942], [4.682, 3.587, 5.317], [3.867, 2.398, 7.66], [1.847, 7.247, 14.981], [8.134, 2.942, 11.906], [0.279, 1.008, 5.834], [9.217, 2.696, 9.329], [8.91, 7.778, 10.083], [3.622, 2.554, 6.04], [1.735, 7.911, 9.743], [4.977, 6.913, 14.851], [5.89, 8.378, 11.105], [6.201, 0.14, 6.366], [4.479, 6.776, 9.033], [0.843, 7.026, 16.252], [0.68, 1.34, 10.306], [4.22, 1.172, 8.686], [3.268, 1.006, 9.938], [7.399, 4.626, 5.429], [4.439, 8.884, 5.491], [8.222, 4.952, 7.876], [5.248, 6.187, 5.395], [5.811, 1.256, 8.919], [1.017, 6.368, 7.871], [5.783, 4.693, 5.812], [9.318, 7.638, 8.499], [9.297, 7.616, 14.105], [0.201, 6.019, 11.689], [5.835, 9.912, 10.629], [7.051, 2.861, 13.127], [1.784, 9.909, 11.553], [8.778, 4.847, 6.33], [7.822, 1.014, 10.347], [7.301, 9.563, 6.869], [8.658, 9.953, 6.09], [2.524, 1.881, 12.223], [0.897, 7.525, 12.175], [10.303, 7.266, 7.255], [1.091, 10.451, 14.85], [10.142, 0.188, 8.185], [4.367, 7.405, 7.56], [7.952, 2.656, 10.328], [7.586, 9.566, 8.472], [0.325, 8.695, 6.601], [10.347, 1.604, 8.953], [0.586, 2.57, 6.326], [10.412, 5.121, 12.938], [6.732, 8.081, 6.466], [9.915, 8.973, 10.628], [4.596, 7.738, 10.337], [8.985, 9.556, 21.665], [5.486, 6.833, 21.865], [1.986, 8.307, 23.25], [7.127, 0.292, 20.124], [3.727, 1.912, 23.674], [0.232, 0.471, 22.144], [5.479, 4.304, 21.668], [0.232, 5.72, 22.151], [0.166, 6.182, 20.085], [5.488, 8.307, 23.255], [5.461, 4.751, 17.542], [3.192, 2.01, 14.998], [7.233, 0.469, 22.152], [1.572, 6.767, 17.659], [7.231, 1.909, 23.679], [6.866, 2.768, 19.192], [0.236, 9.602, 23.618], [1.983, 6.833, 21.862], [7.256, 8.013, 19.917], [8.434, 9.564, 19.166], [1.982, 1.583, 21.858], [9.279, 0.805, 18.248], [8.98, 3.056, 23.255], [2.287, 2.418, 19.576], [6.921, 10.132, 17.706], [1.647, 4.321, 19.004], [6.516, 4.602, 15.822], [7.7, 6.181, 15.766], [1.98, 3.055, 23.252], [7.239, 9.603, 23.628], [4.896, 1.074, 16.757], [7.285, 2.747, 16.507], [3.735, 7.163, 23.674], [8.649, 7.718, 17.887], [2.5, 4.56, 16.234], [8.501, 2.658, 18.049], [10.529, 0.492, 16.523], [2.073, 6.29, 19.477], [0.232, 1.908, 23.675], [3.733, 5.72, 22.149], [8.984, 6.834, 21.864], [3.732, 3.025, 13.312], [5.561, 4.313, 19.465], [8.982, 1.586, 21.862], [0.82, 4.073, 17.147], [4.78, 4.049, 15.036], [3.738, 9.605, 23.626], [0.237, 7.161, 23.679], [3.942, 5.641, 20.027], [1.765, 9.728, 19.336], [5.491, 9.554, 21.669], [5.483, 1.582, 21.865], [7.149, 5.478, 19.991], [8.986, 8.307, 23.252], [7.232, 5.718, 22.153], [10.465, 8.979, 19.418], [3.583, 0.528, 19.92], [3.732, 0.469, 22.148], [7.223, 4.351, 23.629], [1.989, 9.554, 21.665], [4.093, 9.447, 14.528], [5.48, 3.057, 23.254], [2.992, 4.788, 13.16], [0.892, 0.981, 19.865], [6.814, 0.518, 15.787], [8.974, 4.306, 21.671], [7.237, 7.159, 23.68], [1.98, 4.304, 21.668], [8.815, 6.323, 19.256], [0.225, 4.351, 23.625], [3.728, 4.354, 23.626], [2.027, 2.307, 17.6], [4.201, 2.842, 19.016], [5.556, 3.017, 12.53], [9.321, 4.522, 18.261], [10.492, 8.402, 16.176], [8.774, 10.357, 15.778], [0.556, 8.637, 14.109], [5.254, 8.116, 20.001], [1.816, 10.181, 17.388], [3.054, 0.155, 15.652], [10.478, 5.652, 15.96], [3.246, 8.144, 19.485], [3.352, 5.741, 14.766], [6.58, 9.073, 15.066], [9.109, 5.623, 14.313], [7.01, 1.529, 14.066], [8.348, 8.162, 15.878], [10.16, 2.527, 16.524], [7.543, 4.15, 14.057], [3.842, 3.03, 16.674], [5.539, 0.979, 18.871]]}, "run_times": ["melt and quench of 2 cells with the learned potential PET-MAD, 64 runs (164 atoms): 2,433 to 5,319 s each on 4 vCPUs (AMD EPYC, Intel Xeon).", "r²SCAN relaxation, 126 runs (164 atoms): 102 to 1,076 s each on 16 vCPUs (AMD EPYC, Intel Xeon).", "HSE06 single point, 4 runs (164 atoms): 652 to 1,494 s each on 16 vCPUs (AMD EPYC, Intel Xeon)."]}